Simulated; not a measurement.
{"formula": "GeSe2", "space_group": "P2_1/c", "property": "point defect", "of": {"defect": "F on Se's site", "site": ["Se", "4e", 0.2296, 0.116, 0.9019]}, "method": {"name": "DD-RSH-CAM supercell at one k-point, with the atoms relaxed from where r²SCAN+rVV10 left them after a search in PBEsol, and corrected for its size, with r²SCAN+rVV10's changes of energy in a larger supercell of 192 atoms", "program": "VASP 6.6.1, with our DFT code for the band gap and the permittivities, and pydefect 0.10.1 for the correction", "known_error": "Seventeen donors' levels were 0.19 eV from measured ones on average, but the six deeper than 0.1 eV were 0.4 off and the worst 1.7; those tests had no larger supercell and no relaxation in the hybrid."}, "notes": ["Only the nearest neighbours are listed, so longer bonds may be left out. An element's sites are numbered in the order in which the structure lists them.", "The remaining notes are on the crystal's structure and ground state.", "A real form can lie above another if it is made at high pressure or temperature. DFT can also misrank two forms, as r²SCAN puts rutile above anatase, and hcp Co above bcc.", "The gap in r²SCAN+rVV10 is typically 20 to 30% too narrow, by our tests."], "caution": "Some of these results are doubtful; see the notes after them.", "values": {"host_band_gap_eV": 3.25, "stable_charges": [1, -1], "further_charges_may_be_stable": true, "transition_levels": [{"charges": "+1/-1", "above_valence_band_eV": 1.76, "below_conduction_band_eV": 1.48}]}, "structure": {"cell": {"a": 7.035, "b": 16.937, "c": 11.844, "beta": 90.84}, "sites": [["Ge", "4e", 0.1708, 0.1492, 0.2772], ["Ge", "4e", 0.1592, 0.5005, 0.2994], ["Ge", "4e", 0.342, 0.1537, 0.7216], ["Ge", "4e", 0.326, 0.6903, 0.2269], ["Se", "4e", 0.0824, 0.6605, 0.0948], ["Se", "4e", 0.1585, 0.2449, 0.1334], ["Se", "4e", 0.174, 0.0223, 0.1927], ["Se", "4e", 0.2296, 0.116, 0.9019], ["Se", "4e", 0.2774, 0.0358, 0.6195], ["Se", "4e", 0.326, 0.6775, 0.791], ["Se", "4e", 0.3278, 0.6071, 0.3863], ["Se", "4e", 0.4259, 0.1705, 0.4034]], "relaxed_in": "r²SCAN+rVV10", "starting_structure": "a calculated one from the Materials Project"}, "ground_state": {"method": "r²SCAN+rVV10", "program": "our DFT code", "energy_above_hull_meV_per_atom": 9, "magnetic_order": "none"}, "notes_on_the_results": {"notes": ["Charges from +1 to −1 were calculated, in a supercell of 96 atoms whose images lie 13.7 Å apart. There, at one mean-value k-point, away from Γ, VASP relaxed 27 defect structures with PBEsol, and then, with r²SCAN+rVV10, the best at each charge that the defect held. A relaxation stops, often at its first step in the second functional, once it is predicted to gain under 4 meV more in the first or 8 meV in the second, and that gain is counted. One that runs out of steps may have up to 50 meV left. The size correction (after Kumagai and Oba) uses a static permittivity of 5.4 to 9.5 by axis. Each of three sites of Se had its own search through the charges. The numbers here are for the site Se4, on which the defect costs least in PBEsol at a charge of +1. Of the eight sites that Se has, only three were calculated.", "VASP then relaxed the perfect cell and four of the defect's structures in DD-RSH-CAM, on the same lattice but without dispersion forces. The perfect cell's atoms moved by up to 0.10 Å, which gained 1.01 eV, and the defect's structures were given the same moves beforehand. The valence-band top is the perfect cell's highest level, moved by r²SCAN's step from its k-point to the true top. The gap of 3.25 eV is DD-RSH-CAM's by our DFT code on r²SCAN's structure, plus the 0.24 eV by which relaxing widened it at the cell's k-point. DD-RSH-CAM's share of exact exchange falls from 100% at short range to 17% at long range, which is the inverse of the crystal's electronic permittivity, and is half way between at 0.4 Å.", "With r²SCAN+rVV10, VASP also relaxed the states that are stable or nearly so in a larger supercell, of 192 atoms whose images lie 18.3 Å apart, and corrected them likewise. That changed their energies by −0.05 eV at +1, +0.03 eV at 0 and −0.03 eV at −1. DD-RSH-CAM wasn't run in that cell, and its energies at those charges are given the same changes.", "As the Fermi level rises through the gap, the defect's charge goes from +1 to −1. (+1/−1) lies 1.76 eV above the valence-band top and 1.48 eV below the conduction-band bottom. It takes more than one electron at once, but there the charge 0 lies 0.04 eV higher, so near that a negative U isn't shown.", "Counting from the valence-band top, the study from r²SCAN+rVV10's energies, in HSE06's gap of 2.4 eV, has (+1/0) unsettled at 0.96 eV; (0/−1) at 1.34 eV. That puts (0/−1) 1.09 eV below HSE06's conduction-band bottom. That study's energy at a charge of 0 isn't plain r²SCAN's, whose self-interaction tends to spread a carrier. The trapped hole's energy is taken from its orbital, as calculated in the same structure without that carrier.", "At a charge of +1, it has 1 Ge at 1.75 Å, where Se had 2 Ge at 2.34 Å (of which 1 Ge is now 2.82 Å away), and lies 0.8 Å off the site, and one Ge atom has moved 1.0 Å away from the defect's site. At a charge of −1, it has 1 Ge at 1.72 Å, where Se had 2 Ge at 2.34 Å (of which 1 Ge is now 2.99 Å away), and lies 1.3 Å off the site, and one Ge atom has moved 0.8 Å towards the defect's site.", "The defect's own relaxation in DD-RSH-CAM gained 0.15 eV at +1, 0.07 eV at 0 and 0.09 eV at −1. With self-interaction taken out, the study in r²SCAN traps a hole 1.34 eV from the valence-band top, at a charge of 0. Methods can differ by half an eV or more on such a carrier, even on one structure.", "The following capture's numbers are only for information, and aren't settled, since one of its two states isn't counted as stable. At a charge of 0 the defect can capture an electron from the conduction-band bottom, which frees 1.53 eV. The atoms then move, by 8.0 amu^½ Å in mass-weighted distance, and give 0.85 eV to phonons, so the emission peaks at 0.68 eV. Of that relaxation, 0.06 eV is the correction for the cell's size, mostly for the ions' polarisation beyond it. The motion and its forces are only those within the cell. By the forces that set off that motion, the phonons' mean energy is 25 meV, and so the Huang–Rhys factor is 34. That makes the band 0.34 eV wide at half its height in the cold, and 0.51 eV at 300 K. The two states' parabolas cross 0.14 eV up, which is the classical barrier to capture without light. Any error in DD-RSH-CAM's gap passes into these energies. This capture is at the level (0/−1), 1.72 eV above the valence-band top and 1.53 eV below the conduction-band bottom. That isn't among the levels above, since the state at a charge of 0 misses being stable by 0.04 eV where it comes nearest. In that state, with one unpaired electron and 64% of the atoms' spin on one Ge and one Se, it has 1 Ge at 1.73 Å, where Se had 2 Ge at 2.34 Å (of which 1 Ge is now 2.91 Å away), and lies 0.9 Å off the site.", "The levels on the other sites are only for information, and are from r²SCAN+rVV10's energies in the first supercell, counted from HSE06's valence-band top. On Se3 it costs 0.34 eV more in mid-gap, and has (+1/0) at 1.12 eV; (0/−1) at 1.29 eV. On Se8 it costs 0.43 eV more in mid-gap, and has (+1/0) at 1.11 eV; (0/−1) at 1.30 eV.", "The remaining notes are on the crystal's structure and ground state.", "The crystal lies 9 meV per atom above another structure of this formula, one from the Materials Project in space group I-42d, whose strongest bonds, judged by their lengths, form a three-dimensional network."]}, "run_times": {"this_property": ["Our DFT code, r²SCAN DFPT permittivity and Born charges with their ground state (48 atoms, 12 k-points, 30-point k-mesh for the density and further k-points of its own for the field's response): 14 min on 16 vCPUs (Intel Xeon).", "Our DFT code, RPA@r²SCAN dielectric matrix at one q-point with its ground state (48 atoms, 2 k-points, 5,887 empty bands, 100 eV screening cutoff): 29 min on 16 vCPUs (Intel Xeon).", "Our DFT code, DD-RSH-CAM single point (48 atoms, 4 k-points): 12 min on 32 vCPUs (Intel Xeon).", "Our DFT code, DD-RSH-CAM's screened stand-in single point with band energies (48 atoms, 4 k-points, bands at 2 k-points): 99 min on 32 vCPUs (Intel Xeon).", "Our DFT code, r²SCAN single point (48 atoms, 8 k-points): 43 s on 4 vCPUs (AMD EPYC 9R45).", "Our DFT code, r²SCAN single point (48 atoms, 36 k-points): 36 s on 16 vCPUs (AMD EPYC).", "Our DFT code, r²SCAN single point with band energies, 4 runs (48 atoms): from 37 s (8 k-points, bands at 10 k-points) to 62 s (8 k-points, bands at 27 k-points) on 16 vCPUs (Intel Xeon), summing to 3.1 min.", "Our DFT code, HSE06 single point with band energies (48 atoms, 4 k-points, bands at 2 k-points): 50 min on 32 vCPUs (AMD EPYC).", "Our DFT code, r²SCAN DFPT Γ-point phonons, permittivity and Born charges with their ground state (48 atoms, 12 k-points, 30-point k-mesh for the density and further k-points of its own for the field's response): 30 min on 16 vCPUs (Intel Xeon).", "pydefect, finite-size charge corrections, 35 runs: 2 to 6 s each on 4 vCPUs, summing to 88 s.", "Its runs, timed or not, include those on the perfect crystal, and the semilocal search for the defect's structures."]}}